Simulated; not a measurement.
{"formula": "KVMoF6", "space_group": "P312", "property": "magnetic ground state among collinear orders", "method": {"name": "r²SCAN+U (U = 1 eV on V and 2.7 eV on Mo)", "program": "dft", "known_error": "On oxides and halides with a U in our tests, it told rightly whether a magnet has a net moment or is an antiferromagnet in 158 of 184, missed measured ordered moments by 0.3 μB on average, and gave an order to 10 of 11 that really have none. Its competing phases and elements may have used any of our builds. Put on one zero, their energies agreed within 0.13 meV per atom in nine of ten, but about one magnetic run in fifty ended in another state."}, "notes": ["The moments are spins alone, and a site's is that within a sphere whose radius is about 0.4 of its atom's shortest bond. That holds only a third to three quarters of a 4d or 5d ion's spin.", "The gap in r²SCAN+U may be too narrow, but a U on Mo or W can also open a gap in a crystal that is really a metal."], "caution": "Some of these results are doubtful; see the notes after them.", "structure": {"cell": {"a": 5.499, "c": 5.717}, "sites": [["K", "1a", 0, 0, 0], ["V", "1d", "1/3", "2/3", 0.5], ["Mo", "1f", "2/3", "1/3", 0.5], ["F", "6l", 0.3608, 0.0027, 0.3064]], "relaxed_in": "r²SCAN+U (U = 1 eV on V and 2.7 eV on Mo)", "starting_structure": "a calculated one from the Alexandria database"}, "values": {"magnetic_order": "ferrimagnetic", "kind_of_order_is_decided_in_this_method": true, "net_moment_μB_per_formula_unit": 0.0, "site_moments_μB": {"V": 2.28, "Mo": -1.76}, "list_of_orders": [{"order": "the ground state's order (spins opposed in all of the Mo–V pairs at 3.22 Å and none of the V–V pairs at 5.56 Å)", "energy_meV_per_magnetic_atom": -0.4}, {"order": "spins opposed in all of the Mo–V pairs at 3.22 Å and all of the V–V pairs at 5.56 Å", "energy_meV_per_magnetic_atom": -0.4}, {"order": "spins opposed in 2/3 of the Mo–V pairs at 3.22 Å and none of the V–V pairs at 5.56 Å", "energy_meV_per_magnetic_atom": -0.2}, {"order": "parallel spins", "energy_meV_per_magnetic_atom": 0}]}, "ground_state": {"method": "r²SCAN+U", "program": "dft", "energy_above_hull_meV_per_atom": 45}, "notes_on_the_results": {"notes": ["By their coarse meshes of k-points, the list's energies can be several meV off.", "The lowest calculated mixture of competing phases rests on the fitted energy of Mo, with which that metal's compounds are usually off by 0.1 eV for each of its atoms, and seldom by over 0.3. Alloys and other metal-rich compounds of Mo are left out in r²SCAN+U, and one of them might lower the mixture.", "Spins are opposed in all of the Mo–V pairs at 3.17 Å.", "This is the lowest state found from nine collinear starts. The list's distances and energies, per V or Mo atom, are from rougher runs with fewer k-points, on the structure relaxed from parallel spins. With the two compared states relaxed and with the full k-points, this state lies 6.6 meV per V or Mo atom below parallel spins. The list leaves out further states, from −0.2 up."]}}